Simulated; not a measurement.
{"formula": "La4CoAu3", "space_group": "P4/mmm", "property": "Bader charges", "method": {"name": "r²SCAN, with Bader's analysis of the density", "program": "our DFT code", "known_error": "In our tests on over 100 crystals, our DFT code's and VASP's mean charges of an element differed by 0.01 e in the median, and by about 0.3 e at most, in perchlorates, where our DFT code's match a calculation with all the electrons."}, "notes": ["Sites are numbered by element in the order of the structure's list, and are given only where an element's atoms differ by 0.05 e or more.", "A Bader charge is not an oxidation state: in a salt it's usually smaller, and in an alloy it also counts how the atoms share the space.", "Our own script averages the atoms' charges, and gives any maximum of the density on a bond between two like atoms of a non-metal or metalloid to those atoms.", "Electrons between the atoms, as in an electride, count as an atom's unless the density has a maximum there.", "The values leave out spin–orbit coupling.", "The remaining notes are on the crystal's structure and ground state.", "r²SCAN puts the magnetic metals Cr, Fe and Co too low in energy beside many of their compounds, so one that has been made can seem unstable, most of all where that element is among its competing phases.", "r²SCAN can give a metal moments that are too large, or that the real one lacks, and can choose the wrong order."], "structure": {"cell": {"a": 3.712, "c": 15.046}, "sites": [["La", "2g", 0, 0, 0.1153], ["La", "2g", 0, 0, 0.3724], ["Co", "1c", 0.5, 0.5, 0], ["Au", "1d", 0.5, 0.5, 0.5], ["Au", "2h", 0.5, 0.5, 0.2443]], "relaxed_in": "r²SCAN", "starting_structure": "a guess, made by putting other elements into a known structure and scaling its cell"}, "values": {"mean_charges_e": {"La": 1.39, "Co": -1.17, "Au": -1.46}, "charges_of_unlike_sites_e": {"La1": 1.28, "La2": 1.49}, "mean_basin_volumes_Å3": {"La": 22.9, "Co": 24.4, "Au": 30.5}}, "ground_state": {"method": "r²SCAN", "program": "our DFT code", "energy_above_hull_meV_per_atom": 85, "magnetic_order": "antiferromagnetic"}, "run_times": {"this_property": ["Our DFT code, r²SCAN single point with Bader charges (16 atoms, 242 k-points, spin-polarised): 1.9 min on 16 vCPUs (AMD EPYC)."]}}